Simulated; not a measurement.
{"formula": "BiSb7Te12", "space_group": "C2/m", "property": "point defect", "of": {"defect": "interstitial Bi"}, "method": {"name": "HSE06 supercell at one k-point, with the atoms held where r²SCAN+rVV10 left them after a search in PBEsol, and corrected for its size", "program": "VASP 6.6.1, with our DFT code for the band gap and the permittivities, and pydefect 0.10.1 for the correction", "known_error": "This sort of defect wasn't checked systematically, but donors' levels deeper than 0.1 eV were 0.3 eV from measured ones on average, and anion vacancies' 0.5 eV."}, "notes": ["Only its likeliest places were calculated, so a lower one may have been missed. Only the nearest neighbours are listed, so longer bonds may be left out.", "A shallow level's depth isn't the hybrid's own, since the model takes its mass and permittivity from the study in r²SCAN.", "The remaining notes are on the crystal's structure and ground state.", "The ground state's band edges weren't searched for again with spin–orbit coupling, so its gap with that may be too wide. The ground state's two gaps alone don't show whether spin–orbit coupling has inverted the bands.", "Without spin–orbit coupling, the gap in r²SCAN+rVV10 of a compound of Pb, Bi or Po can be far wider than the real one, as it is in PbTe and Bi₂Te₃.", "With spin–orbit coupling a gap in r²SCAN+rVV10 is usually too narrow, unless the bands are inverted, so it needn't be nearer the real one than the gap without."], "caution": "Some of these results are doubtful; see the notes after them.", "structure": {"cell": {"a": 14.898, "b": 17.192, "c": 11.474, "beta": 115.62}, "sites": [["Bi", "4i", 0.1035, 0, 0.8066], ["Sb", "4i", 0.3949, 0, 0.1879], ["Sb", "8j", 0.1004, 0.2498, 0.8055], ["Sb", "8j", 0.146, 0.375, 0.1919], ["Sb", "8j", 0.1477, 0.1257, 0.1908], ["Te", "2a", 0, 0, 0], ["Te", "2b", 0, 0.5, 0], ["Te", "4g", 0, 0.2499, 0], ["Te", "4i", 0.2198, 0, 0.6411], ["Te", "4i", 0.2852, 0, 0.3531], ["Te", "8j", 0.0341, 0.3754, 0.3547], ["Te", "8j", 0.0393, 0.1284, 0.3591], ["Te", "8j", 0.215, 0.2503, 0.6455], ["Te", "8j", 0.2491, 0.3741, -0.0004]], "relaxed_in": "r²SCAN+rVV10", "starting_structure": "an ordered model of a disordered alloy, made by putting other elements into a structure from the Materials Project or the Crystallography Open Database and relaxing it with the learned potential PET-OMat"}, "values": {"host_band_gap_eV": 0.48, "stable_charges": [3, 2, 1, 0], "further_charges_may_be_stable": true, "transition_levels": [{"charges": "+3/+2", "above_valence_band_eV": 0.48, "below_conduction_band_eV": 0.0, "kind": "shallow donor"}, {"charges": "+2/+1", "above_valence_band_eV": 0.48, "below_conduction_band_eV": 0.0, "kind": "shallow donor"}, {"charges": "+1/0", "above_valence_band_eV": 0.48, "below_conduction_band_eV": 0.0, "kind": "shallow donor"}]}, "ground_state": {"method": "r²SCAN+rVV10", "program": "our DFT code", "energy_above_hull_meV_per_atom": 0, "magnetic_order": "none"}, "notes_on_the_results": {"notes": ["Charges from +3 to +1 were calculated, in a supercell of 80 atoms whose images lie 13.7 Å apart. There, at one mean-value k-point, away from Γ, VASP relaxed twelve defect structures with PBEsol, and then, with r²SCAN+rVV10, the best at each charge that the defect held. A relaxation stops, often at its first step in the second functional, once it is predicted to gain under 4 meV more in the first or 8 meV in the second, and that gain is counted. One that runs out of steps may have up to 50 meV left. The size correction (after Kumagai and Oba) uses a static permittivity of 24 to over 200 by axis, from our DFT code's perturbation theory with r²SCAN. That functional gives this crystal a direct gap of only 0.34 eV, so the permittivity is a rough one, from a coarse k-mesh that avoids the points of high symmetry.", "VASP then ran HSE06 on three of the defect's structures and on the perfect cell, with the atoms held. Those are the states that were stable in r²SCAN or might become so, and the hybrid hasn't tested any other charge. The valence-band top is the perfect cell's highest level, moved by r²SCAN's step from its k-point to the true top, and the gap of 0.5 eV is HSE06's by our DFT code. These values leave out spin–orbit coupling, which narrows the ground state's gap by 0.14 eV.", "As the Fermi level rises through the gap, the defect's charge goes from +3 to +2, then +1, then 0. (+3/+2) is shallow: no deeper state of its electron was found, and a hydrogen-like model with a calculated band mass of 0.18 free-electron masses binds it by under 0.01 eV. (+2/+1) is shallow: no deeper state of its electron was found, and a hydrogen-like model with a calculated band mass of 0.18 free-electron masses binds it by under 0.01 eV. (+1/0) is shallow: no supercell had that charge, and a hydrogen-like model with a calculated band mass of 0.18 free-electron masses binds it by under 0.01 eV. No negative state was found to be stable in the gap.", "Counting from the valence-band top, the study from r²SCAN+rVV10's energies, in the same gap, has (+3/+2) shallow, under 0.01 eV from the conduction-band bottom by a hydrogen-like model; (+2/+1) shallow, under 0.01 eV from the conduction-band bottom by a hydrogen-like model; (+1/0) shallow, under 0.01 eV from the conduction-band bottom by a hydrogen-like model.", "At a charge of +3, it has 6 Te at 3.07 Å and 2 Bi at 3.56 Å.", "In HSE06 some of the charge is in a band at a charge of +2, so that state is left out.", "No run was made at a charge of 0, so a deeper state there isn't ruled out. No run was made at a negative charge, since the search stops where PBEsol shows no level of the defect's own for more electrons, so such a state isn't ruled out. The search stops at a charge of +3, though the defect has more electrons to lose. So a level may be missing where the Fermi level is low.", "These further numbers aren't settled. A state at a charge of +2 isn't counted, since some of the charge is in a band. If it is counted, then by HSE06's own states, at +3, +2 and +1, (+3/+2) lies 0.04 eV inside the conduction band. The energy of so spread an electron depends on the cell. At its one k-point, the perfect crystal's lowest empty level lies 0.13 eV above the conduction-band bottom, and the electron gains up to 0.05 eV by exchange with itself."]}, "run_times": {"this_property": ["Our DFT code, r²SCAN single point (40 atoms, 8 k-points): 31 s on 4 vCPUs (Intel Xeon).", "Our DFT code, r²SCAN single point (40 atoms, 36 k-points): 30 s on 16 vCPUs (AMD EPYC).", "Our DFT code, r²SCAN single point with band energies, 4 runs (40 atoms, 3×3×3 k-mesh): from 37 s (bands at 30 k-points) to 77 s (bands at 59 k-points) on 16 vCPUs (AMD EPYC), summing to 3.2 min.", "Our DFT code, r²SCAN single point with band energies (40 atoms, 18 k-points, bands at 4 k-points): 75 s on 4 vCPUs (Intel Xeon 6975P-C).", "Our DFT code, HSE06 single point with band energies (40 atoms, 4 k-points, bands at 5 k-points): 10 min on 32 vCPUs (AMD EPYC).", "Our DFT code, r²SCAN DFPT permittivity and Born charges with their ground state (40 atoms, 9 k-points): 3.4 min on one H100 GPU.", "Our DFT code, r²SCAN DFPT Γ-point phonons with their ground state (40 atoms, 9 k-points): 11 s on one H100 GPU.", "pydefect, finite-size charge corrections, 17 runs: 2 to 4 s each on 4 vCPUs (AMD EPYC), summing to 55 s.", "Its runs, timed or not, include those on the perfect crystal, and the semilocal search for the defect's structures."]}}